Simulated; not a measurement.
{"formula": "Ru2MnGe", "space_group": "Fm-3m", "property": "relaxed structure and ground state", "method": {"name": "RPBE", "program": "dft", "in_general": "The crystal is relaxed with density functional theory in a plane-wave PAW code, using RPBE, a GGA functional, with spin. DFT starts from a learned potential's guess (PET-MAD or PET-OMat) where that lies near the starting structure, and from the starting structure too where the guess goes far. A few collinear magnetic orders are tried wherever a moment survives, and the relaxation keeps the starting symmetry unless such an order lowers it. All this is at 0 K, for perfectly ordered crystals, without zero-point energy, spin–orbit coupling, a Hubbard U or long-range dispersion forces."}, "caution": "Some of these results are doubtful; see the notes after them.", "structure": {"cell": {"a": 6.04}, "sites": [["Ru", "8c", 0.25, 0.25, 0.25], ["Mn", "4a", 0, 0, 0], ["Ge", "4b", 0.5, 0.5, 0.5]], "relaxed_in": "RPBE", "starting_structure": "a calculated one from the Materials Cloud three-dimensional crystals database, as copied in the data set Massive Atomic Diversity", "before_relaxation": {"space_group": "Fm-3m", "cell": {"a": 5.924}, "sites": [["Ru", "8c", 0.25, 0.25, 0.25], ["Mn", "4a", 0, 0, 0], ["Ge", "4b", 0.5, 0.5, 0.5]]}}, "values": {"volume_Å3_per_atom": 13.77, "density_g_per_cm3": 9.94, "formation_energy_eV_per_atom": -0.264, "band_gap_eV": 0.0, "magnetic_order": "antiferromagnetic", "net_spin_moment_μB_per_formula_unit": 0.0, "largest_atomic_spin_moment_μB": 3.11}, "notes_on_the_results": {"notes": ["Relaxed Ru₂MnGe: space group Fm-3m, 4 atoms in the primitive cell, 13.77 Å³ per atom, 9.94 g/cm³", "Neighbours: Ru has 4 Mn at 2.62 Å, 4 Ge at 2.62 Å and 6 Ru at 3.02 Å. Mn has 8 Ru at 2.62 Å and 6 Ge at 3.02 Å. Ge has 8 Ru at 2.62 Å and 6 Mn at 3.02 Å.", "Formation energy: −0.264 eV per atom, from hcp Ru (space group P6_3/mmc), α-Mn (space group I-43m, taken as ferrimagnetic, unlike the real metal) and Ge (space group Fd-3m).", "Magnetism: antiferromagnetic, with no net moment. Spins are opposed in half of the Mn–Mn pairs at 4.27 Å and in all at 6.04 Å. The spins form alternating (111) layers, 3.5 Å apart. The moments within atomic spheres, whose radii are about 0.4 of each atom's shortest bond and so grow with it, are Ru ±0.07, Mn ±3.11 μB.", "This is the lowest state found from four collinear starts. On the structure relaxed from parallel spins, rougher runs with fewer k-points give the states these energies in meV per Mn, by the share of Mn–Mn pairs that are opposed: this order (half at 4.27 Å and all at 6.04 Å), −42; parallel, 0; 2/3 at 4.27 Å and none at 6.04 Å, +41; 2/3 at 4.27 Å and 1/3 at 6.04 Å, +59. With each relaxed and with the full k-points, this state lies 37 meV per Mn below parallel spins.", "This order shifts atoms by up to 0.01 Å, which is averaged out in the structure above.", "Band gap (RPBE): none, so it is a metal. The density of states at the Fermi level, averaged over about 0.1 eV, is 0.64 per eV per atom."]}, "run_times": {"this_calculation": ["RPBE single point, 7 runs (spin-polarised): from 3 s (4 atoms, 6×6×6 k-mesh) to 9 s (8 atoms, 864 k-points) on 4 vCPUs (AMD EPYC), summing to 41 s.", "RPBE relaxation, 2 runs (4 atoms, spin-polarised): 5 s (9×9×9 k-mesh, 5 steps) and 11 s (16×16×16 k-mesh, 4 steps) on 4 vCPUs (AMD EPYC).", "RPBE relaxation (8 atoms, 392 k-points, spin-polarised, 4 steps): 7 s on 16 vCPUs (AMD EPYC).", "RPBE single point with band energies (8 atoms, 864 k-points, bands at 213 k-points, spin-polarised): 18 s on 16 vCPUs (AMD EPYC).", "Together these used 10 vCPU-minutes."]}}